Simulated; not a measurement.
{"formula": "Sr2MgAu4Al3", "space_group": "P-4m2", "property": "relaxed structure and formation energy", "method": {"name": "r²SCAN", "program": "our DFT code", "known_error": "On alloys and other crystals with few anions or none in our tests, it missed measured formation enthalpies by 0.05 eV per atom and volumes by 1.5% on average. Its competing phases and elements may have used any of our builds. Put on one zero, their energies agreed within 0.13 meV per atom in nine of ten, but about one magnetic run in fifty ended in another state."}, "notes": ["A learned potential took the relaxation's first steps, and DFT finished it. No distortion of lower symmetry was looked for, except any that an order of spins or orbitals brings, so the crystal may be unstable against one.", "The values with spin–orbit coupling rest on a further run, with no atom moved. All the others leave it out. In our tests on six compounds, our DFT code and VASP differed by 0.01 eV per atom on average in the coupling's effect on the formation energy.", "The hull is built from a list of measured and predicted phases of these elements, in the same method. Most of those were relaxed by a learned potential and then loosely by DFT, which in a few left the potential's cell as it was.", "In our tests the cohesive energies of 22 transition metals missed by 0.4 eV per atom on average, and a compound carries its elements' errors in proportion.", "The states at the Fermi level are averaged over about 0.1 eV.", "A label such as Au1 counts that element's sites, in the structure's order.", "The formation energy is relative to fcc Sr (ferromagnetic in r²SCAN, unlike the real metal; the moments lower that metal by about 8 meV per Sr atom), hcp Mg, fcc Au and fcc Al.", "Our list of phases has no other structure of this formula, so none was compared."], "structure": {"cell": {"a": 4.567, "c": 10.482}, "sites": [["Sr", "2g", 0, 0.5, 0.2577], ["Mg", "1a", 0, 0, 0], ["Au", "1c", 0.5, 0.5, 0.5], ["Au", "1d", 0, 0, 0.5], ["Au", "2g", 0, 0.5, 0.8645], ["Al", "1b", 0.5, 0.5, 0], ["Al", "2g", 0, 0.5, 0.6205]], "relaxed_in": "r²SCAN", "before_relaxation": {"source": "a calculated one from the Alexandria database", "space_group": "P-4m2", "cell": {"a": 4.533, "c": 10.877}, "sites": [["Sr", "2g", 0, 0.5, 0.2579], ["Mg", "1a", 0, 0, 0], ["Au", "1c", 0.5, 0.5, 0.5], ["Au", "1d", 0, 0, 0.5], ["Au", "2g", 0, 0.5, 0.8604], ["Al", "1b", 0.5, 0.5, 0], ["Al", "2g", 0, 0.5, 0.6216]]}}, "values": {"formation_energy_eV_per_atom": -0.679, "energy_above_hull_meV_per_atom": 12, "cohesive_energy_eV_per_atom": 3.66, "band_gap_eV": 0.0, "states_at_fermi_level_per_eV_per_atom": 0.54, "unenhanced_sommerfeld_coefficient_mJ_per_K2_per_mol_of_atoms": 1.27, "density_g_per_cm3": 8.11, "volume_Å3_per_atom": 21.87, "magnetic_order": "none", "formation_energy_with_spin_orbit_eV_per_atom": -0.704, "band_gap_with_spin_orbit_eV": 0.0, "states_at_fermi_level_with_spin_orbit_per_eV_per_atom": 0.53, "dimensions_of_bonding": 3, "is_polar": false, "nearest_neighbours_Å": {"Au–Al": 2.56, "Mg–Au": 2.69, "Sr–Au": 3.42}, "neighbours": {"Sr": "8 Au (4 at 3.42 and 4 at 3.47 Å), 6 Al (4 at 3.47 and 2 at 3.54 Å) and 2 Mg at 3.54 Å", "Mg": "4 Au at 2.69 Å, 4 Al at 3.23 Å and 4 Sr at 3.54 Å [distorted cuboctahedron]", "Au1 and Au2": "4 Al at 2.61 Å, 4 Au at 3.23 Å and 4 Sr at 3.42 Å", "Au3": "3 Al (1 at 2.56 and 2 at 2.69 Å), 2 Mg at 2.69 Å and 4 Sr at 3.47 Å", "Al1": "4 Au at 2.69 Å, 4 Mg at 3.23 Å and 4 Sr at 3.54 Å [distorted cuboctahedron]", "Al2": "5 Au (1 at 2.56 and 4 at 2.61 Å) and 4 Sr at 3.47 Å"}, "lowest_mixture_of_other_formulas": [{"formula": "SrAu2Al2", "space_group": "I4/mmm", "share_of_atoms": 0.75, "formation_energy_eV_per_atom": -0.701, "structure_is_from": "OQMD"}, {"formula": "SrMg2Au2", "space_group": "I4/mmm", "share_of_atoms": 0.25, "formation_energy_eV_per_atom": -0.664, "structure_is_from": "OQMD"}], "energy_above_that_mixture_meV_per_atom": 12}, "notes_on_the_results": {"notes": ["No lower state came from starting with parallel spins."]}, "run_times": {"relaxation_and_ground_state": ["The learned potential PET-MAD, first guess at the structure, which DFT may not use (10 atoms): 15 s on 4 vCPUs (AMD EPYC).", "Our DFT code, r²SCAN single point, 5 runs (10 atoms): from 13 s (144 k-points, light settings) to 27 s (144 k-points, spin-polarised, light settings) on 4 vCPUs (AMD EPYC), summing to 1.8 min.", "Our DFT code, r²SCAN relaxation (10 atoms, 192 k-points, 5 steps): 11 s on 16 vCPUs (AMD EPYC).", "Our DFT code, r²SCAN single point with band energies (10 atoms, 196 k-points, bands at 121 k-points): 11 s on 16 vCPUs (AMD EPYC).", "Our DFT code, r²SCAN single point with density of states (10 atoms, 147 k-points, 1,176-point k-mesh for the density of states): 11 s on 16 vCPUs (AMD EPYC).", "Our DFT code, r²SCAN+SOC single point with density of states (10 atoms, 147 k-points, 1,176-point k-mesh for the density of states): 26 s on 16 vCPUs (AMD EPYC).", "Together these used 24 vCPU-minutes."]}}